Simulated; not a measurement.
{"formula": "SrCaTe2", "space_group": "R-3m", "property": "spin–orbit splittings at the band edges", "method": {"name": "r²SCAN with spin–orbit coupling", "program": "dft", "known_error": "In our tests on 11 semiconductors with no atom heavier than tellurium, r²SCAN's split-off energies were typically 5% under the measured ones (in Carrier and Wei, arXiv:cond-mat/0403409), while its gaps are usually too narrow, and its spin splittings have had only one test against measurement (Sakano et al., arXiv:1205.3005)."}, "notes": ["The bands, and so the gap, were made self-consistent with spin–orbit coupling, with no atom moved.", "The crystal has an inversion, which with time reversal keeps every level twofold, so no band's spins are split.", "Coordinates of k are in the reciprocal axes of the conventional cell.", "The remaining notes are on the crystal's structure and ground state.", "The gap in r²SCAN+rVV10 is typically 20 to 30% too narrow, by our tests.", "With spin–orbit coupling a gap in r²SCAN+rVV10 is usually too narrow, so it needn't be nearer the real one than the gap without."], "structure": {"cell": {"a": 4.6, "c": 22.555}, "sites": [["Sr", "3a", 0, 0, 0], ["Ca", "3b", 0, 0, 0.5], ["Te", "6c", 0, 0, 0.2458]], "relaxed_in": "r²SCAN+rVV10", "starting_structure": "a calculated one from the Alexandria database"}, "values": {"r²SCAN_gap_without_the_coupling_eV": 2.0, "r²SCAN_gap_with_the_coupling_eV": 1.74, "valence_top_at": "Γ", "conduction_bottom_at": "zone-boundary point k = (0, 0.5, 1)", "valence_split_off_energy_eV": 0.86, "valence_spin_splitting_meV": 0, "valence_spin_splitting_coefficient_α_eV_Å": 0, "conduction_spin_splitting_meV": 0, "conduction_spin_splitting_coefficient_α_eV_Å": 0}, "ground_state": {"method": "r²SCAN+rVV10", "program": "dft", "energy_above_hull_meV_per_atom": 6, "magnetic_order": "none"}, "notes_on_the_results": {"notes": ["Without the coupling, the valence edge at Γ has three levels within 17 meV. With it, the second pair of levels there lies 12 meV lower than the first, and the third 870 meV lower. That fits one threefold level which the crystal field has split, with a split-off energy of 863 meV, though the levels' orbitals weren't examined.", "Without the coupling, the conduction edge isn't a threefold level that lies clear of the other bands, so it gets no split-off energy."]}, "run_times": {"this_property": ["r²SCAN single point, 2 runs (4 atoms): 6 s (64 k-points) and 11 s (256 k-points) on 4 vCPUs (Intel Xeon).", "r²SCAN single point with band energies, 2 runs (4 atoms, 64 k-points): 8 s (bands at 10 k-points) and 14 s (bands at 48 k-points) on 4 vCPUs (Intel Xeon).", "r²SCAN+SOC single point with band energies (4 atoms, 64 k-points, with a search for the band edges): 23 s on 16 vCPUs (AMD EPYC).", "Together these used 8.7 vCPU-minutes."]}}